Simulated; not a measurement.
{"formula": "PaF5", "space_group": "I4/m", "property": "refractive index and optical absorption", "method": {"name": "r²SCAN+rVV10 by independent particles, moved to HSE06's gap, without excitons, local fields, phonons or spin–orbit coupling", "program": "dft", "known_error": "In our tests on 54 crystals with direct gaps over 1.2 eV, it missed the refractive index measured below the gap by 3% on average, while Abbe numbers were about a quarter too high, and absorption near the edge was often only half the measured."}, "notes": ["The onsets share the error of HSE06's gap. In our three tests on gaps that end in an empty f level, HSE06 without spin–orbit coupling lay 0 to 1.1 eV above the measured optical gap.", "Coordinates of k are in the reciprocal axes of the conventional cell.", "The remaining notes are on the crystal's structure and ground state.", "Few compounds of Pa have been made, so a missing competing phase is likelier than usual.", "Where empty 5f levels set the gap, that in r²SCAN+rVV10 can be far narrower than a hybrid functional's, and we haven't tested it against measurement.", "With spin–orbit coupling a gap in r²SCAN+rVV10 is usually too narrow, so it needn't be nearer the real one than the gap without."], "caution": "Some of these results are doubtful; see the notes after them.", "values": {"refractive_index_at_long_wavelengths": 1.58, "electronic_permittivity": 2.48, "refractive_index_at_589_nm": 1.59, "refractive_index_at_589_nm_by_polarisation": {"across c": 1.62, "along c": 1.52}, "birefringence_at_long_wavelengths": 0.094, "birefringence_at_589_nm": 0.098, "abbe_number": 65, "onset_of_direct_absorption_at_1_per_μm_eV": 6.75, "onset_above_band_gap_eV": 0.18, "onset_of_direct_absorption_at_10_per_μm_eV": 7.56, "direct_absorption_at_589_nm_per_μm": 0, "efficiency_of_an_ideal_solar_cell_0.5_μm_thick_by_direct_absorption_percent": 0.0}, "structure": {"cell": {"a": 6.327, "c": 4.507}, "sites": [["Pa", "2a", 0, 0, 0], ["F", "2b", 0, 0, 0.5], ["F", "8h", 0.1189, 0.3008, 0]], "relaxed_in": "r²SCAN+rVV10", "starting_structure": "a calculated one, made by putting other elements into a structure from the Materials Project or the Crystallography Open Database and relaxing it with the learned potential PET-OMat"}, "ground_state": {"method": "r²SCAN+rVV10", "program": "dft", "energy_above_hull_meV_per_atom": 63, "magnetic_order": "none"}, "notes_on_the_results": {"notes": ["Every transition is moved up by 1.90 eV, which makes the least direct gap 6.61 eV, as in HSE06. The band gap in HSE06 is 6.57 eV, and without phonons nothing is absorbed between the two.", "The transition across r²SCAN+rVV10's least direct gap, at the zone-boundary point k = (0.5, 0.5, 0), is forbidden or nearly so: its Kane energy 2|p|²/m is under 0.01 eV. No transition at that point up to 3.0 eV higher has a mean Kane energy of 1 eV.", "Some polarisation reaches 1 per μm at 6.73 eV, and at 6.92 eV all of them do, a spread of 0.19 eV. By axis, it is first reached at 6.73 eV across c and 6.92 eV along c. In between, the strongest absorption falls back to 1.5 per μm, at 6.92 eV.", "Up to 14 eV, the mean ε₂, smoothed by 0.1 eV, has 7 peaks, of which the lowest in energy and the most prominent are 1.5 at 7.8 eV, 4.1 at 10.3 eV, 3.1 at 11.6 eV and 3.0 at 12.5 eV.", "Local fields would lower the index and the absorption most for light polarised perpendicular to its chains. If p, d or f levels of Pa form a band edge, spin–orbit coupling mixes them, which can brighten a weak or forbidden transition, though not one that parity forbids, and can shrink the spread between polarisations. r²SCAN+rVV10 misplaces the f levels of Pa, so the transitions from or to them are unreliable.", "Spin–orbit coupling, which is left out, narrows the least direct gap by 0.38 eV, and may move the onsets by as much.", "The remaining notes are on the crystal's structure and ground state.", "The crystal lies 63 meV per atom above another structure of this formula, one from our own calculations in space group I-42d."]}, "run_times": {"this_property": ["HSE06 single point with band energies (6 atoms, 4×4×4 k-mesh, bands at 1 k-point): 11 s on 16 vCPUs (AMD EPYC).", "r²SCAN+rVV10 single point with independent-particle optics (6 atoms, 192 k-points, 48-point k-mesh for the optics, 56 bands, k·p interpolation between the k-points): 22 s on 4 vCPUs (AMD EPYC).", "r²SCAN+rVV10 single point with independent-particle optics (6 atoms, 192 k-points, 1 k-point for the optics, 25 empty bands): 12 s on 4 vCPUs (AMD EPYC).", "Together these used 5.2 vCPU-minutes."]}}